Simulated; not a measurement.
{"formula": "Ti3In", "space_group": "I4/mmm", "property": "orbital make-up of the electronic states", "method": {"name": "r²SCAN, with Löwdin's projections of the states", "program": "our DFT code", "known_error": "In our tests on 61 crystals, our DFT code and VASP agreed within 0.05 eV on a centre and 1 point on a share nine times in ten, but another choice of orbitals often changes a share by 10 to 60% of itself, and typically moves a centre by 0.1 eV, or by 0.3 for an early metal's d and 0.7 for a metal's p."}, "notes": ["Our DFT code projects the states on free atoms' orbitals, made orthogonal by Löwdin's method, and our own script averages over energy, so counts and shares are approximate.", "A shell's centre is the mean energy of the middle 80% of its filled states, over all its element's atoms, and its marks are the means around their 10% and 90% points. Its count includes its share of the bonds, so a formally empty shell has one too.", "Energies are from the Fermi level, and states are counted down to −17 eV. A shell may have gaps between its marks, so its centre is a mean and needn't be a level. Weight in a distant band can pull a mark far out, and the centre too.", "Densities of states are of both spins, and are converged to about 5%, except beside narrow peaks and in dips. Those at the Fermi level are averaged over about 0.1 eV, so beside a steep edge they take in its tail.", "The rest of the states lies in shells that aren't named, such as most elements' outer s, or in no orbital, as between the atoms. Most metals' empty p shells aren't projected on, so their neighbours' counts and shares take in part of that weight.", "These states are calculated without spin–orbit coupling, which would split In 5p.", "The remaining notes are on the crystal's structure and ground state.", "r²SCAN can give a metal moments that are too large, or that the real one lacks, and can choose the wrong order."], "caution": "The crystal's structure or ground state is in some doubt; see the notes after the results.", "values": {"filled_shells": {"Ti 3d": {"electrons_per_atom": 2.9, "centre_eV": -1.17, "lower_mark_eV": -3.0, "upper_mark_eV": -0.4}, "In 5s": {"electrons_per_atom": 1.2, "centre_eV": -6.34, "lower_mark_eV": -7.5, "upper_mark_eV": -3.7}, "In 5p": {"electrons_per_atom": 2.8, "centre_eV": -2.49, "lower_mark_eV": -4.4, "upper_mark_eV": -0.9}}, "states_at_the_fermi_level_per_eV_per_atom": 0.62, "mean_states_per_eV_per_atom_in_ranges_from_the_fermi_level": {"−1.5 to 0 eV": 1.26, "−0.3 to 0 eV": 0.58, "0 to 0.3 eV": 0.64, "0 to 1.5 eV": 1.09}, "shares_at_the_fermi_level_percent": {"Ti 3d": 83, "In 5p": 11, "the rest": 6}, "states_at_the_fermi_level_per_eV_per_atom_of_its_element": {"Ti 3d": 0.68, "In 5s": 0.01, "In 5p": 0.27}}, "structure": {"cell": {"a": 4.066, "c": 8.83}, "sites": [["Ti", "2a", 0, 0, 0], ["Ti", "4d", 0, 0.5, 0.25], ["In", "2b", 0, 0, 0.5]], "relaxed_in": "r²SCAN", "starting_structure": "a calculated one from the Open Quantum Materials Database"}, "ground_state": {"method": "r²SCAN", "program": "our DFT code", "energy_above_hull_meV_per_atom": 0, "magnetic_order": "antiferromagnetic"}, "notes_on_the_results": {"notes": ["Within 1.5 eV of the Fermi level the density of states, per eV and atom and averaged over about 0.1 eV, is highest (1.82) at −1.15 eV. It stays above half of that from −1.48 to −0.28 eV. Within 1.5 eV of the Fermi level it is lowest (0.52) at −0.15 eV.", "The remaining notes are on the crystal's structure and ground state.", "In its magnetic order, a distortion strains the crystal by up to 1.5% and shifts atoms by up to 0.02 Å, which is averaged out in the structure that is given."]}, "run_times": {"this_property": ["Our DFT code, r²SCAN single point with density of states (8 atoms, 10×10×10 k-mesh, 18×18×18 k-mesh for the density of states, spin-polarised): 63 s on 16 vCPUs (AMD EPYC)."]}}